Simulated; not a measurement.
{"formula": "CeOs4P12", "space_group": "Im-3", "property": "relaxed structure and ground state", "method": {"name": "vdW-DF3-opt2", "program": "VASP 6.6.1", "in_general": "The crystal is relaxed with density functional theory in VASP, a plane-wave PAW code, using vdW-DF3-opt2, a nonlocal van der Waals functional, with spin. DFT starts from a learned potential's guess (PET-MAD or PET-OMat) where that lies near the starting structure, and from the starting structure too where the guess goes far. A few collinear magnetic orders are tried wherever a moment survives, and the relaxation keeps the starting symmetry unless such an order lowers it. All this is at 0 K, for perfectly ordered crystals, without zero-point energy, spin–orbit coupling or a Hubbard U. VASP gives the energies, forces and stresses, and our own optimiser moves the atoms and the cell, with the stress corrected for the finite cutoff."}, "notes": ["Ce's 4f electrons are in the valence. Functionals often place such levels poorly, and we haven't tested vdW-DF3-opt2 on them."], "values": {"volume_Å3_per_atom": 15.63, "density_g_per_cm3": 7.96, "formation_energy_eV_per_atom": -0.658, "band_gap_eV": 0.23, "least_direct_gap_eV": 0.23, "magnetic_order": "none"}, "structure": {"cell": {"a": 8.099}, "sites": [["Ce", "2a", 0, 0, 0], ["Os", "8c", 0.25, 0.25, 0.25], ["P", "24g", 0, 0.1436, 0.3548]], "relaxed_in": "vdW-DF3-opt2", "starting_structure": "a calculated one from the Materials Project", "before_relaxation": {"space_group": "Im-3", "cell": {"a": 8.084}, "sites": [["Ce", "2a", 0, 0, 0], ["Os", "8c", 0.25, 0.25, 0.25], ["P", "24g", 0, 0.143, 0.3555]]}}, "notes_on_the_results": {"notes": ["Relaxed CeOs₄P₁₂: space group Im-3, 17 atoms in the primitive cell, 15.63 Å³ per atom, 7.96 g/cm³", "Neighbours: Ce has 12 P at 3.10 Å and 8 Os at 3.51 Å. Os has 6 P at 2.36 Å and 2 Ce at 3.51 Å [OsP₆ octahedron, angles 83 to 97°]. P has 2 P at 2.33 and 2.35 Å, 2 Os at 2.36 Å and 1 Ce at 3.10 Å.", "Formation energy: −0.658 eV per atom, from fcc Ce (space group Fm-3m), hcp Os (space group P6_3/mmc) and black P (space group Cmce; measured enthalpies usually start from red P or else from white P, which lies higher).", "Magnetism: no moments survive from a start with parallel spins.", "Band gap (vdW-DF3-opt2): 0.23 eV, direct, at Γ."]}, "run_times": {"this_calculation": ["VASP, vdW-DF3-opt2 single point, 3 runs (17 atoms): from 93 s (5×5×5 k-mesh) to 4.6 min (128 k-points) on 32 vCPUs, summing to 7.9 min.", "The learned potential PET-OMat, finite-difference Hessian to precondition DFT's relaxation (17 atoms): 10 s on 4 vCPUs (AMD EPYC).", "VASP, vdW-DF3-opt2 relaxation (17 atoms, 32 k-points, 3 steps): 2.2 min on 32 vCPUs (Intel Xeon).", "VASP, vdW-DF3-opt2 single point with band energies (17 atoms, 5×5×5 k-mesh, bands at 37 k-points): 2.0 min on 32 vCPUs (AMD EPYC).", "Together these used 6.5 vCPU-hours."]}}